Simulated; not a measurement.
{"formula": "La5Si4", "space_group": "P4_12_12", "property": "Bader charges", "method": {"name": "r²SCAN, with Bader's analysis of the density", "program": "our DFT code", "known_error": "In our tests on over 100 crystals, our DFT code's and VASP's mean charges of an element differed by 0.01 e in the median, and by about 0.3 e at most, in perchlorates, where our DFT code's match a calculation with all the electrons."}, "notes": ["A Bader charge is not an oxidation state: in a salt it's usually smaller, and in an alloy it also counts how the atoms share the space.", "Our own script averages the atoms' charges, and gives any maximum of the density on a bond between two like atoms of a non-metal or metalloid to those atoms."], "caution": "Some of these results are doubtful; see the notes after them.", "values": {"mean_charges_e": null}, "structure": {"cell": {"a": 8.048, "c": 15.755}, "sites": [["La", "4a", 0.1924, 0.1924, 0], ["La", "8b", 0.011, 0.6206, 0.697], ["La", "8b", 0.0225, 0.1261, 0.6255], ["Si", "8b", 0.0797, 0.2895, 0.809], ["Si", "8b", 0.1705, 0.8042, 0.9565]], "relaxed_in": "r²SCAN", "starting_structure": "a measured one from the Crystallography Open Database"}, "ground_state": {"method": "r²SCAN", "program": "our DFT code", "energy_above_hull_meV_per_atom": 6, "magnetic_order": "ferromagnetic", "kind_of_order_is_decided_in_this_method": false}, "notes_on_the_results": {"notes": ["A run for this analysis departs from the ground state's: a moment differs by 0.39 μB. So one of the two isn't converged, or they are in different states. For that reason its figures, which follow, don't count as the crystal's values.", "Bader charges, in e, as each element's mean: La +1.26 and Si −1.58.", "The atoms' regions have mean volumes, in Å³, of: La 26.1 and Si 31.1.", "The remaining notes are on the crystal's structure and ground state.", "The magnetic order is undecided, since the lowest states are too close to rank with confidence. DFT often gives a metal weak moments that the real one lacks, so this one's may not be real."]}, "run_times": {"this_property": ["Our DFT code, r²SCAN single point with Bader charges (36 atoms, 128 k-points, spin-polarised): 16 min on 32 vCPUs (AMD EPYC)."]}}